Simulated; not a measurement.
{"formula": "Rh2S3", "space_group": "Pbcn", "property": "the band gap in LAK, TASK, mTASK or HLE17, semilocal stand-ins for a hybrid", "method": {"name": "a meta-GGA made for gaps, starting from the crystal as relaxed in r²SCAN", "program": "VASP 6.6.1", "settings": {"functional": "LAK"}, "run_in": "LAK", "in_general": "Each meta-GGA is self-consistent on the ground state's structure and magnetic order, without spin–orbit coupling. In our tests against measured gaps, mean errors for s–p semiconductors and wide-gap insulators were: TASK +0.1 and −0.5 eV, mTASK +0.4 and +0.5, LAK −0.2 and −2.4, HLE17 −0.3 and −1.7, and r²SCAN −0.6 and −2.5. All were low for oxides with empty d shells, and TASK averaged −0.7 in oxides and fluorides. VASP gives the levels, and our own scripts find the band edges. Any check in GPAW calls Libxc through a wrapper of our own for LAK and HLE17, and makes some of its PAW files afresh."}, "values": {"band_gap_in_LAK_in_eV": 0.71, "excess_of_the_least_direct_gap_over_the_band_gap_in_LAK_in_eV": 0}, "structure": {"cell": {"a": 8.513, "b": 6.005, "c": 6.163}, "sites": [["Rh", "8d", 0.1064, 0.2487, 0.0327], ["S", "4c", 0, 0.548, 0.25], ["S", "8d", 0.1515, 0.1092, 0.3935]], "relaxed_in": "r²SCAN", "starting_structure": "a measured one from the Crystallography Open Database"}, "notes_on_the_results": {"notes": ["Band gap in LAK, by VASP, on the structure that r²SCAN gave: 0.71 eV, direct, at Γ.", "Band gap in r²SCAN itself, by our DFT code in the ground state: 0.46 eV, direct, at Γ."]}, "run_times": {"this_calculation": ["VASP, LAK ground state and band-edge search (20 atoms, 72 k-points): 17 min on 16 vCPUs (AMD EPYC)."]}}